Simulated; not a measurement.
{"formula": "C14H19NO5", "space_group": "P1", "property": "band gap", "method": {"name": "HSE06, without phonons or spin–orbit coupling, but for the values that name the coupling", "program": "dft", "known_error": "In our tests on crystals of molecules or rare-gas atoms, HSE06's gap was 2 to 4.6 eV narrower than our G₀W₀'s and 3.8 narrower than one measured band gap, though 0.3 above one edge of absorption."}, "notes": ["Coordinates of k are in the reciprocal axes of the conventional cell."], "values": {"band_gap_eV": 4.62, "gap_type": "direct", "valence_top_at": "zone-boundary point k = (0, 0, 0.5)", "conduction_bottom_at": "zone-boundary point k = (0, 0, 0.5)", "least_direct_gap_eV": 4.62, "band_gap_with_spin_orbit_eV": 4.62}, "structure": {"cell": {"a": 7.032, "b": 7.26, "c": 8.019, "alpha": 103.62, "beta": 116.98, "gamma": 97.4}, "sites": [["C", "1a", 0, 0, 0], ["C", "1a", 0.0095, 0.7463, 0.3825], ["C", "1a", 0.1147, 0.5617, 0.919], ["C", "1a", 0.127, 0.0521, 0.8998], ["C", "1a", 0.2127, 0.8416, 0.2082], ["C", "1a", 0.2327, 0.7936, 0.3912], ["C", "1a", 0.3286, 0.6169, 0.4066], ["C", "1a", 0.3947, 0.9739, 0.5731], ["C", "1a", 0.6775, 0.7446, 0.9495], ["C", "1a", 0.7144, 0.2547, 0.3996], ["C", "1a", 0.744, 0.3779, 0.5802], ["C", "1a", 0.8702, 0.784, 0.911], ["C", "1a", 0.9214, 0.2527, 0.4314], ["C", "1a", 0.968, 0.4434, 0.7105], ["H", "1a", 0.0117, 0.04, 0.747], ["H", "1a", 0.0352, 0.7197, 0.5189], ["H", "1a", 0.2171, 0.4832, 0.2817], ["H", "1a", 0.2317, 0.2032, 0.9774], ["H", "1a", 0.2322, 0.9543, 0.897], ["H", "1a", 0.3321, 0.1037, 0.57], ["H", "1a", 0.3528, 0.5893, 0.5421], ["H", "1a", 0.3728, 0.8565, 0.2136], ["H", "1a", 0.4216, 0.9449, 0.7084], ["H", "1a", 0.4868, 0.6427, 0.4094], ["H", "1a", 0.4685, 0.5351, 0.932], ["H", "1a", 0.5552, 1.0091, 0.5808], ["H", "1a", 0.5602, 0.1769, 0.264], ["H", "1a", 0.6161, 0.4076, 0.6127], ["H", "1a", 0.8038, 0.7264, 0.7511], ["H", "1a", 0.8929, 0.0958, 1.0022], ["H", "1a", 0.8948, 0.6131, 0.2587], ["H", "1a", 0.9836, 0.1808, 0.3405], ["H", "1a", 0.932, 0.867, 0.3696], ["O", "1a", 0.0771, 0.3644, 0.6194], ["O", "1a", 0.145, 0.0174, 0.2028], ["O", "1a", 0.3031, 0.5404, 1.0117], ["O", "1a", 0.5929, 0.5541, 0.9017], ["O", "1a", 0.6088, 0.8742, 1.0105], ["N", "1a", 0.0439, 0.6936, 1.0124]], "relaxed_in": "r²SCAN+rVV10", "starting_structure": "a measured one from the Crystallography Open Database"}, "ground_state": {"method": "r²SCAN+rVV10", "program": "dft", "energy_above_hull_meV_per_atom": 184, "band_gap_eV": 3.74, "magnetic_order": "none"}, "notes_on_the_results": {"notes": ["The valence bands are as high at the zone-boundary point k = (0, 0.5, 0), to within 0.01 eV.", "Spin–orbit coupling doesn't change the gap in r²SCAN on this structure, and so is taken not to change HSE06's.", "The remaining notes are on the crystal's structure and ground state.", "Its volume ends 8% smaller than in the measured structure from which it began. The calculation leaves out thermal and zero-point expansion."]}, "run_times": {"this_property": ["HSE06 single point with band energies (39 atoms, 18 k-points, bands at 6 k-points): 22 s on 16 vCPUs (AMD EPYC).", "r²SCAN single point, 2 runs (39 atoms): 9 s (36 k-points) and 24 s (150 k-points) on 16 vCPUs (AMD EPYC).", "r²SCAN single point with band energies, 3 runs (39 atoms, 36 k-points): from 11 s (bands at 45 k-points) to 31 s (bands at 144 k-points) on 16 vCPUs (AMD EPYC), summing to 55 s.", "r²SCAN+SOC single point with band energies (39 atoms, 36 k-points, with a search for the band edges over many further k-points): 89 s on 16 vCPUs (AMD EPYC).", "Together these used 53 vCPU-minutes.", "Of these, the runs added for a study of the band edges with spin–orbit coupling (methods run: r²SCAN, r²SCAN+SOC) used 47 vCPU-minutes.", "A calculation may also rest on runs that weren't added for it."]}}